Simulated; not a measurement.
{"formula": "CoCO3", "space_group": "R-3c", "property": "the elastic constants, and the bulk, shear and Young's moduli, in a hybrid", "method": {"name": "small strains in a hybrid, starting from the crystal as relaxed in r²SCAN0", "program": "dft", "run_in": "r²SCAN0", "as_run": ["The DFT code strained the relaxed crystal in r²SCAN0. Its stresses aren't corrected for its coarse k-mesh, since r²SCAN may not hold this insulator's state."], "by_quantity": ["bulk modulus: r²SCAN0, Hill's mean"], "in_general": "The crystal is strained slightly along each independent direction, in the hybrid that relaxed it and its own magnetic order. Each cell's atoms are relaxed on a coarse k-mesh, and r²SCAN's change of stress on a fine one corrects for that, except in a magnetic or correlated insulator, or where a strain nearly closes r²SCAN's gap. The moduli are Hill's means at 0 K. The DFT code relaxes the crystal and each strained cell's atoms, and gives the stresses. Our own scripts combine them and fit the constants."}, "caution": "Some of these results are doubtful; see the notes after them.", "values": {"bulk_modulus_in_GPa": 140, "shear_modulus_in_GPa": 66, "Young's_modulus_in_GPa": 171}, "structure": {"cell": {"a": 4.637, "c": 14.842}, "sites": [["Co", "6b", 0, 0, 0], ["C", "6a", 0, 0, 0.25], ["O", "18e", 0.2748, 0, 0.25]], "relaxed_in": "r²SCAN0", "starting_structure": "a measured one from the Crystallography Open Database"}, "notes_on_the_results": {"notes": ["The DFT code strained the relaxed crystal in r²SCAN0. Its stresses aren't corrected for its coarse k-mesh, since r²SCAN may not hold this insulator's state.", "Elastic constants in GPa (atoms relaxed under strains of about 1%, x along a and y in the plane of a and b): C₁₁ = 284, C₁₂ = 117, C₁₃ = 87.2, C₃₃ = 168, C₄₄ = 58.5, C₁₄ = 19.6.", "A polycrystal, by Hill's mean: bulk modulus 140 GPa, shear modulus 66.1 GPa, Young's modulus 171 GPa, Poisson's ratio 0.30."]}, "run_times": {"this_calculation": ["r²SCAN0 relaxation in a fixed cell for the elastic constants, 5 runs (10 atoms, 4×4×4 k-mesh, spin-polarised): from 18 s (2 steps) to 48 s (5 steps) on 16 vCPUs (AMD EPYC), summing to 2.7 min."]}}